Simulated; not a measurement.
{"formula": "Ni2CoS4", "space_group": "Imma", "property": "plasma frequency and Fermi velocity", "method": {"name": "r²SCAN", "program": "The DFT code and BoltzTraP2 26.3.1", "known_error": "In our tests on 28 metals, its plasma frequencies missed the measured ones by 13% in the median and were mostly too high, most of all in the magnets Fe and FeSn, at 1.7 and 2.6 times the measured."}, "notes": ["BoltzTraP2 interpolated the bands from 171 irreducible k-points. The sums over the Fermi surface are at 300 K, without spin–orbit coupling. The plasma frequency is Drude's, unscreened. All electrons are taken to have one mean free path λ, which isn't calculated. Correlations that make electrons heavier are left out."], "values": {"plasma_frequency_eV": 3.01, "rms_fermi_velocity_1e5_m_per_s": 3.34, "resistivity_times_mean_free_path_1e-16_ohm_m2": 19.3, "lowest_plasma_frequency_eV": 2.95, "highest_plasma_frequency_eV": 3.05, "resistivity_times_mean_free_path_along_best_axis_1e-16_ohm_m2": 18.2, "resistivity_times_mean_free_path_along_worst_axis_1e-16_ohm_m2": 20.1}, "structure": {"cell": {"a": 6.578, "b": 6.633, "c": 9.339}, "sites": [["Ni", "4a", 0, 0, 0], ["Ni", "4e", 0, 0.25, 0.6257], ["Co", "4c", 0.25, 0.25, 0.25], ["S", "8h", 0, 0.0201, 0.2427], ["S", "8i", 0.235, 0.25, 0.0101]], "relaxed_in": "r²SCAN", "starting_structure": "a calculated one from the Materials Project"}, "ground_state": {"method": "r²SCAN", "program": "dft", "energy_above_hull_meV_per_atom": 0, "magnetic_order": "none"}, "notes_on_the_results": {"notes": ["The plasma frequency is 3.05 eV along a, 3.02 along b and 2.95 along c, with a root mean square of 3.01. On their own k-mesh, these sums have 0.45 states per eV and atom at the Fermi level.", "The resistivity times λ is 18.2 × 10⁻¹⁶ Ω m² along a, 19.7 along c and 20.1 along b, with a harmonic mean of 19.3."]}, "run_times": {"this_property": ["r²SCAN single point with band energies, 3 runs (14 atoms, 6×6×6 k-mesh): from 8 s (bands at 64 k-points) to 16 s (bands at 320 k-points) on 16 vCPUs (AMD EPYC), summing to 34 s.", "BoltzTraP2, band interpolation and Boltzmann transport, 2 runs (14 atoms): 3 s (6 bands, 64 irreducible k-points) and 3 s (7 bands, 171 irreducible k-points) on 4 vCPUs (AMD EPYC).", "Together these used 9.5 vCPU-minutes."]}}